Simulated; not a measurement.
{"formula": "YCrO3", "space_group": "Pnma", "property": "surface energy and band edges", "of": {"face": "(1 2 1)", "termination": "O, with 3 O at 0.13 Å beneath it as cut"}, "method": {"name": "r²SCAN+U (U = 1 eV on Cr) on a slab, with HSE06 for the band edges that are marked so", "program": "dft", "known_error": "Magnets with a gap are untested, and on ten faces of other crystals ionisation energies were on average 0.8 eV too low in r²SCAN and 0.4 eV off in HSE06, and up to 1.7 and 1.1 too low. No slab in those tests had a U."}, "notes": ["The slab was started in the crystal's magnetic order, and no other was tried at the face.", "The band edges are the crystal's own, and leave out the face's states in the gap.", "The moments are sizes, for each element's outermost atoms, however deep those lie. Each is within a sphere whose radius is about 0.4 of its atom's shortest bond, so a change in that bond at the face changes the value by that alone.", "The cut breaks 14.7 Y–O (2.28 to 2.65 Å) and 9.8 Cr–O (1.98 to 2.00 Å) bonds per nm², for the two new faces together.", "With a U, the d or f electrons at a face may have several states, and no other was sought.", "The slab is bare and stoichiometric. A learned potential (PET-OMat) chose its cut and starting positions, from which r²SCAN+U relaxed it, with its middle held. A reconstruction may have been missed.", "The remaining notes are on the crystal's structure and ground state.", "In our tests on oxides, the gap in r²SCAN with a U missed measured ones by 0.5 eV on average, and was about as often too wide as too narrow.", "r²SCAN+U can choose the wrong magnetic order, or give one to a crystal that really has none."], "values": {"surface_energy_J_per_m2": 1.71, "ionisation_energy_eV": 5.84, "electron_affinity_eV": 2.85, "ionisation_energy_hse06_eV": 6.7, "electron_affinity_hse06_eV": 2.27, "gap_at_face_eV": 2.04, "filled_surface_states_above_valence_top_eV": 0.48, "empty_surface_states_below_conduction_bottom_eV": 0.48, "tensile_surface_stress_averaged_over_directions_N_per_m": 1.5, "outer_atoms_move_out_from_slab_middle_A": {"O": -0.19}, "moment_within_spheres_of_topmost_atoms_μB": {"Cr": 2.28}, "their_moment_within_spheres_in_the_crystal_μB": {"Cr": 2.38}}, "structure": {"cell": {"a": 5.532, "b": 7.548, "c": 5.246}, "sites": [["Y", "4c", 0.0671, 0.25, 0.4822], ["Cr", "4a", 0, 0, 0], ["O", "4c", 0.4638, 0.25, 0.6065], ["O", "8d", 0.1984, 0.5545, 0.6937]], "relaxed_in": "r²SCAN+U (U = 1 eV on Cr)", "starting_structure": "a calculated one from the Materials Project", "slab": {"atoms": 120, "thickness_A": 16.1, "surface_cell": {"a": 7.62, "b": 10.73, "gamma": 92.2}}}, "ground_state": {"method": "r²SCAN+U", "program": "dft", "energy_above_hull_meV_per_atom": 0, "magnetic_order": "antiferromagnetic"}, "run_times": {"this_property": ["The learned potential PET-OMat, first guess at the structure, which DFT may not use (20 atoms): 7 s on 4 vCPUs (AMD EPYC).", "The learned potential PET-OMat, screening and relaxations of candidate slabs, 4 runs: from 99 s (at most 96 atoms, 1 face) to 6.1 min (at most 96 atoms, 11 faces) on 16 vCPUs (AMD EPYC), summing to 14 min.", "r²SCAN+U relaxation in a fixed cell, 8 runs (spin-polarised, cell with vacuum): from 53 s (40 atoms, 9 k-points, 7 steps) to 2.8 min (120 atoms, 6 k-points, 5 steps) on 16 vCPUs (AMD EPYC), summing to 12 min.", "r²SCAN+U single point, 12 runs (spin-polarised, cell with vacuum): from 27 s (40 atoms, 6 k-points) to 2.2 min (120 atoms, 6 k-points) on 16 vCPUs (AMD EPYC), summing to 11 min.", "r²SCAN+U single point, 3 runs (20 atoms, spin-polarised): from 25 s (60 k-points) to 30 s (54 k-points) on 4 vCPUs (AMD EPYC), summing to 83 s.", "r²SCAN+U single point with band energies, 4 runs (spin-polarised, cell with vacuum): from 2.0 min (60 atoms, 12 k-points, bands at 22 k-points) to 3.2 min (120 atoms, 6 k-points, bands at 17 k-points) on 16 vCPUs (AMD EPYC), summing to 10 min.", "r²SCAN+U single point with band energies (20 atoms, 32 k-points, bands at 1 k-point, spin-polarised): 22 s on 4 vCPUs (AMD EPYC).", "HSE06 single point with band energies (20 atoms, 32 k-points, bands at 2 k-points, spin-polarised): 52 s on 16 vCPUs (AMD EPYC).", "HSE06 single point (80 atoms, 4 k-points, spin-polarised, cell with vacuum): 88 min on 32 vCPUs (AMD EPYC).", "HSE06 single point, 3 runs (40 atoms, 6 k-points, spin-polarised, cell with vacuum): 18 to 40 min each on 16 vCPUs (AMD EPYC), summing to 79 min.", "Together these used 81 vCPU-hours.", "These runs were for 4 cuts of its faces together."]}}